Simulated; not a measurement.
{"formula": "CaPd", "space_group": "Pnma", "property": "optical response and colour of a metal", "method": {"name": "r²SCAN", "program": "dft", "known_error": "In our tests on 21 metals, its reflectance near 633 nm missed the measured one by 4 percentage points in the median, but by 19 to 28 in copper, TiN and AuAl₂, and in an earlier test by 38 in VN."}, "notes": ["The spectrum is that of independent particles, without local fields or spin–orbit coupling. The free electrons' damping isn't calculated, but taken as 0.1 eV. The transitions between bands are smeared by 0.1 eV, and their lifetimes, which would smooth peaks and dips, are left out.", "A reflectance is a flat surface's at normal incidence, and the colour is that of its mirror reflection in daylight. They and ε are means over polarisations. The film is free-standing and has that mean ε, and the sunlight is AM1.5G. The sphere is far smaller than the wavelength, and a value for a range is a mean over photon energy.", "The lowest plasmon is taken as the first energy at which ε₁ rises through zero with an ε₂ under 2, or under 5 if that zero is sharp. The strongest peak of energy loss can lie far higher."], "structure": {"cell": {"a": 7.378, "b": 4.395, "c": 5.719}, "sites": [["Ca", "4c", 0.1821, 0.25, 0.1346], ["Pd", "4c", 0.0352, 0.25, 0.6378]], "relaxed_in": "r²SCAN", "starting_structure": "a calculated one from the Alexandria database"}, "values": {"unscreened_plasma_energy_of_free_electrons_eV": 2.45, "least_unscreened_plasma_energy_over_polarisations_eV": 2.32, "polarisation_of_plasmon_and_onset": "along b", "lowest_plasmon_eV": 6.97, "interband_onset_eV": null, "reflectance_percent": {"450 nm": 43, "550 nm": 51, "633 nm": 56, "650 nm": 58}, "permittivity_at_633_nm": {"ε1": -5.1, "ε2": 11}, "interband_ε2": {"0.5 eV": 53, "0.75 eV": 53, "1 eV": 38, "1.25 eV": 28, "1.5 eV": 20, "2 eV": 11, "3 eV": 6.7, "5 eV": 4.5}, "plasmonic_quality_−ε1/ε2_at_633_nm": 0.44, "colour_CIELAB": {"L*": 77, "a*": 1, "b*": 9, "C*": 9}, "sunlight_absorbed_by_an_opaque_piece_percent": 42, "daylight_through_a_10_nm_film_percent": 40, "width_of_hyperbolic_range_eV": 0.0, "absorption_of_a_small_sphere_in_water_um2_per_um3": {"400 to 700 nm": 29, "700 to 1350 nm": 5.8}, "mean_interband_ε2_from_800_to_2500_nm": 38}, "ground_state": {"method": "r²SCAN", "program": "dft", "energy_above_hull_meV_per_atom": 0, "magnetic_order": "none"}, "notes_on_the_results": {"notes": ["The free electrons' plasma energy is 2.45 eV (2.3 along a, 2.6 along b and 2.4 along c). The plasmon is given for light polarised along b, where the crystal conducts best. That polarisation's ε₁ first rises through zero at 0.24 eV, but with an ε₂ of 121 that is too damped to count as a plasmon. The lowest zero that is sharp, or has little loss, is the plasmon at 6.97 eV. By axis, the lowest plasmons are: none under 8 eV (a zero at 0.47 eV is too damped) along a, 6.97 eV (a zero at 0.24 eV is too damped) along b and none under 8 eV (a zero at 0.41 eV is too damped) along c.", "For light polarised along b, the ε₂ of the transitions between bands is already over 1 at 0.3 eV, the lowest energy that is looked at, so no onset is given. A clear window, in which it stays under 1 just above the plasmon, is looked for only where the plasmon lies under 5 eV.", "At 633 nm, by axis, ε is −6.1 + 13i along a, −6.8 + 9.0i along b and −2.3 + 13i along c. Depending on the polarisation, it reflects 58% along a, 61% along b and 50% along c, a contrast of 11 points.", "The absorption of a small sphere of it in water has no strong, clear peak between 0.5 and 5 eV, but rises to 98 μm² per μm³ by 5 eV. The sphere's plasmon needs ε₁ near −3.5 and a small ε₂.", "From 3.05 eV to 3.58 eV, ε₁ is negative for one polarisation and positive for another, and that is the widest of several such stretches. But to count as hyperbolic it has to be larger in size than ε₂ in both, and no such range is 0.05 eV wide. Within that stretch it comes nearest at 3.44 eV, where ε is −0.53 + 6.9i along a, −1.7 + 6.7i along b and 0.51 + 7.8i along c."]}, "run_times": {"this_property": ["r²SCAN single point with independent-particle optics (8 atoms, 300 k-points, 75-point k-mesh for the optics, 150 bands, k·p interpolation between the k-points): 71 s on 4 vCPUs (AMD EPYC)."]}}